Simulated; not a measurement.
{"what": "The passage of one Sn atom through monolayer h-BN with a four-atom hole (one B and its three neighbours).", "series": ["Metals through monolayer h-BN with a four-atom hole (one B and its three neighbours) (the metal changes)", "Sn through openings in monolayer h-BN (the opening changes)"], "method": "Plane-wave PAW DFT in our DFT code, with a smooth cutoff about 510 eV, Gaussian smearing of 0.01 eV, a dipole correction and a search for lower electronic states at each minimum and top. Structures, and every value that names no other method, are from r²SCAN+rVV10 on Γ alone, at its own lattice constant. The values of HSE06+rVV10, rev-vdW-DF2, RPBE are single points at those structures, and not their own minima or saddles. HSE06's rVV10 has our DFT code's own fitted damping. RPBE has no dispersion. The periodic cell is neutral, with one guest, and the sheet free-standing, with no substrate, metal film or field. Energies are static, with no zero-point or thermal terms, and with collinear spin and no spin–orbit coupling.", "search": "The learned potential PET-MAD-S 1.6 proposed the structures: it dropped the atom on up to ten spots of each face (or of one, where they're alike) and put it at 16 random places in the sheet, all within 3.1 Å of the defect's middle, and relaxed 3 ways through, of which 1 had its minima relaxed in DFT. The minima and tops given here were then relaxed in r²SCAN+rVV10, with every atom free and the cell fixed, the tops by a climbing elastic band. The atom was also dropped into the widest channel in r²SCAN+rVV10 itself. The path is the lowest over all those hops, which may be joined through copies by symmetry. Hops that looked far lower than the highest weren't climbed. No path was tried on which the atom stays behind in place of one of the sheet's, so a lower route may exist. Bands were split at their relaxed dips, which then count as stops.", "lab_check": "The barriers are unchecked, as we found no measured one for a metal's passage through a known opening. Against related measurements, mostly on supported sheets or bulk crystals, r²SCAN+rVV10 missed two of our marks. Taking a top under the free atom's energy plus 0.3 eV as passable, it gave 4 of 5 reported outcomes (3 of them inferred with DFT's help), but not the only one that was blocked, Au at bilayer silica. For K on graphene it gave a binding 46% (0.46 eV) stronger, and a height just over 7% lower, than those on graphite, against marks of 25% and 7%. It met our marks on 6 bond lengths in graphene's holes (1.2% off on average; 4 are EXAFS fits of N-doped carbon powders) and on adatoms' sites and magnetism (5 of 6 right, but not Co's site).", "known_errors": "The search can miss a lower path or minimum. A second one, with other random starts and twice the effort, moved 5 of 58 random cases' barriers by over 0.1 eV: one down by 0.4 eV (53%), and four up by 8 to 14%. Another learned potential led DFT to a barrier over 0.1 eV lower in 2 of 27 (by 4 to 5%), and to such a deeper minimum in 1 of 28 (by 7% of its binding). Cells about twice as large moved 10 barriers by 0.05 eV on average (1.5% of their mean, but 45% of the smallest), and their binding energies by up to 7%, though the cases that depend most on the k-mesh weren't among them. In 4 cases VASP, on the same structures, differed by up to 0.02 eV in the barrier (at most 8%) and up to 0.13 eV in the binding energy (29% of that one).", "definitions": "A minimum counts if the guest has pulled none of the sheet's atoms from its place and lies within 3.9 Å of the defect's axis, or else only where no other was found. A landing is the lowest such one that an atom dropped from that side relaxed into, which can lie within the sheet, or at which the proposed paths stopped at over 0.5 Å from the middle on that side, if the way from there has the same top. A barrier is the path's top over that landing, so it leaves out the energy to get away again afterwards. The binding energy is the free atom's and the empty sheet's, less that of the deepest minimum that counts, which needn't lie on the path. A height is over the sheet's middle plane, as that lies about the atom. The solid metal is β-Sn.", "empty_sheet": {"cell": "B35N33", "unstrained_lattice_constant_A": 2.499, "faces_are_alike": true, "widest_straight_channel_radius_to_the_nuclei_A": 2.35, "buckling_A": 0.0, "cell_moment_muB": {"r²SCAN+rVV10": 0.0, "HSE06+rVV10": 0.0, "rev-vdW-DF2": 0.0, "RPBE": 0.0}, "highest_filled_and_lowest_empty_level_from_the_upper_vacuum_eV": {"r²SCAN+rVV10": [-6.24, -2.05], "HSE06+rVV10": [-6.78, -1.82]}, "about": "This is the lowest form that was found from starts near the plain cut. One whose atoms have hopped to other sites could be lower.", "largest_move_as_the_opening_relaxed_A": 0.27}, "free_atom_moment_muB": {"r²SCAN+rVV10": 2.0, "HSE06+rVV10": 2.0, "rev-vdW-DF2": 2.0, "RPBE": 2.0}, "energies": {"barrier_from_above_eV": {"r²SCAN+rVV10": 1.67, "HSE06+rVV10": 1.69, "rev-vdW-DF2": 1.74, "RPBE": 1.87}, "binding_energy_eV": {"r²SCAN+rVV10": 1.4, "HSE06+rVV10": 1.45, "rev-vdW-DF2": 1.3, "RPBE": 0.67}, "top_over_the_free_atom_eV": {"r²SCAN+rVV10": 0.27, "HSE06+rVV10": 0.24, "rev-vdW-DF2": 0.44, "RPBE": 1.2}, "deepest_minimum_over_the_solid_metal_eV": {"r²SCAN+rVV10": 1.99}, "top_over_the_solid_metal_eV": {"r²SCAN+rVV10": 3.66}, "deepest_minimum_over_an_adatom_on_the_perfect_sheet_eV": {"r²SCAN+rVV10": -0.85, "HSE06+rVV10": -0.91, "rev-vdW-DF2": -0.78, "RPBE": -0.63}, "top_over_an_adatom_on_the_perfect_sheet_eV": {"r²SCAN+rVV10": 0.82, "HSE06+rVV10": 0.78, "rev-vdW-DF2": 0.96, "RPBE": 1.24}}, "agreement": {"barrier_from_above": "The 4 functionals span 0.20 eV (12% of r²SCAN+rVV10's value), and agree on the sign.", "binding_energy": "The 4 functionals span 0.78 eV (56% of r²SCAN+rVV10's value), and agree on the sign.", "top_over_the_free_atom": "The 4 functionals span 0.96 eV (356% of r²SCAN+rVV10's value), and agree on the sign."}, "rates": {"about": "log₁₀ of the passages a second of an atom at the upper landing, by Arrhenius's law with an assumed, and not calculated, attempt frequency of 10¹³ per second. It leaves out getting away on the far side, and the atom's leaving by easier ways.", "at_100_C": {"r²SCAN+rVV10": -9.6, "HSE06+rVV10": -9.8, "rev-vdW-DF2": -10.5, "RPBE": -12.3, "spread_in_decades": 2.7}, "at_400_C": {"r²SCAN+rVV10": 0.5, "HSE06+rVV10": 0.3, "rev-vdW-DF2": 0.0, "RPBE": -1.0, "spread_in_decades": 1.5}}, "landing_from_above": {"height_A": 1.88, "nearest_neighbours_A": {"B": [2.28, 2.28]}, "guest_hirshfeld_moment_muB": 0.0, "guest_bader_charge_e": 0.38, "sheet_bonds_opened": ["B–B from 2.00 to 2.72 Å"], "largest_move_of_a_sheet_atom_A": 0.67, "cell_moment_muB": {"r²SCAN+rVV10": 0.0, "HSE06+rVV10": 0.0, "rev-vdW-DF2": 0.0, "RPBE": 0.0}, "highest_filled_and_lowest_empty_level_from_the_upper_vacuum_eV": {"r²SCAN+rVV10": [-4.6, -3.31], "HSE06+rVV10": [-5.01, -3.08]}}, "landing_from_below": {"height_A": -1.89, "nearest_neighbours_A": {"B": [2.28, 2.28]}, "guest_hirshfeld_moment_muB": 0.0, "guest_bader_charge_e": 0.38, "sheet_bonds_opened": ["B–B from 2.00 to 2.72 Å"], "largest_move_of_a_sheet_atom_A": 0.66, "cell_moment_muB": {"r²SCAN+rVV10": 0.0, "HSE06+rVV10": 0.0, "rev-vdW-DF2": 0.0, "RPBE": 0.0}, "highest_filled_and_lowest_empty_level_from_the_upper_vacuum_eV": {"r²SCAN+rVV10": [-4.45, -3.17], "HSE06+rVV10": [-4.89, -2.95]}}, "top_of_the_path": {"height_A": -0.18, "nearest_neighbours_A": {"B": [2.25, 2.27, 2.36, 2.44]}, "guest_hirshfeld_moment_muB": 0.0, "guest_bader_charge_e": 0.12, "sheet_bonds_opened": ["B–B from 2.00 to 2.98 Å", "B–B from 2.00 to 2.89 Å"], "largest_move_of_a_sheet_atom_A": 1.31, "cell_moment_muB": {"r²SCAN+rVV10": 0.0, "HSE06+rVV10": 0.0, "rev-vdW-DF2": 0.0, "RPBE": 0.0}, "highest_filled_and_lowest_empty_level_from_the_upper_vacuum_eV": {"r²SCAN+rVV10": [-3.97, -2.24], "HSE06+rVV10": [-4.23, -2.03]}, "energy_of_bending_the_sheet_alone_eV": 5.72}, "path": {"about": "From above to below, in r²SCAN+rVV10. Energies count from the landing from above, and the images' include the smearing's entropy.", "steps": [{"minimum_eV": 0.0, "height_A": 1.88, "nearest_neighbours_A": {"B": [2.28, 2.28]}}, {"hop": "climbed", "top_eV": 1.67, "images_height_A": [1.82, 1.44, 1.1, -0.18, -1.29, -1.82], "images_eV": [0.04, 0.59, 1.0, 1.67, 0.82, 0.07], "images_cell_moment_muB": [0.0, 0.0, 0.0, 0.0, 0.0, 0.0]}, {"minimum_eV": 0.0, "height_A": -1.89, "nearest_neighbours_A": {"B": [2.28, 2.28]}}], "crosses_this_far_from_the_axis_A": 0.5}, "structures": {"about": "Cartesian positions in Å, from r²SCAN+rVV10, of the guest and of 24 of the sheet's atoms about its way.", "cell": [[14.996, 0.0, 0.0], [-7.498, 12.987, 0.0], [0.0, 0.0, 14.0]], "empty": ["B -1.00 2.13 0.00", "N -1.22 3.57 0.00", "B 1.34 -1.93 0.00", "N 2.48 -2.84 0.00", "B 2.34 -0.19 0.00", "N 3.70 -0.73 0.00", "B 1.00 2.13 0.00", "N 2.26 1.31 0.00", "B 0.00 4.34 0.00", "N 1.22 3.57 0.00", "B 3.76 -2.17 0.00", "B 4.96 -0.01 0.00", "B 3.61 2.09 0.00", "B 2.47 4.30 0.00", "N 3.70 3.55 0.00", "N -3.70 -0.73 0.00", "B -3.76 -2.17 0.00", "N -2.48 -2.84 0.00", "B -2.34 -0.19 0.00", "B -3.61 2.09 0.00", "N -2.26 1.31 0.00", "B 0.00 -4.17 0.00", "B -1.34 -1.93 0.00", "N 0.00 -2.61 0.00"], "landing_from_above": ["Sn 0.00 1.09 2.09", "B -1.36 2.09 0.56", "N -1.28 3.55 0.38", "B 1.35 -1.92 0.04", "N 2.50 -2.83 0.00", "B 2.45 -0.16 -0.01", "N 3.76 -0.74 -0.15", "B 1.36 2.09 0.55", "N 2.47 1.33 0.01", "B 0.00 4.26 0.36", "N 1.28 3.55 0.38", "B 3.78 -2.18 -0.08", "B 5.00 -0.01 -0.20", "B 3.72 2.11 -0.11", "B 2.50 4.30 0.15", "N 3.74 3.57 -0.01", "N -3.76 -0.74 -0.13", "B -3.78 -2.18 -0.06", "N -2.49 -2.83 0.02", "B -2.45 -0.16 0.00", "B -3.72 2.11 -0.10", "N -2.47 1.33 0.02", "B 0.00 -4.15 0.02", "B -1.35 -1.92 0.05", "N 0.00 -2.59 0.04"], "landing_from_below": ["Sn 0.00 1.12 -2.10", "B -1.36 2.10 -0.55", "N -1.28 3.55 -0.37", "B 1.35 -1.92 -0.05", "N 2.50 -2.83 -0.01", "B 2.45 -0.16 0.00", "N 3.76 -0.74 0.13", "B 1.36 2.10 -0.56", "N 2.47 1.33 -0.02", "B 0.00 4.26 -0.35", "N 1.28 3.55 -0.37", "B 3.78 -2.18 0.06", "B 5.00 -0.01 0.18", "B 3.72 2.11 0.09", "B 2.50 4.30 -0.15", "N 3.74 3.57 0.00", "N -3.76 -0.74 0.14", "B -3.78 -2.18 0.08", "N -2.50 -2.83 -0.01", "B -2.45 -0.16 0.01", "B -3.72 2.11 0.10", "N -2.47 1.33 -0.01", "B 0.00 -4.15 -0.03", "B -1.35 -1.92 -0.04", "N 0.00 -2.59 -0.05"], "top_of_the_path": ["Sn 0.39 0.30 -0.37", "B -1.21 1.94 0.18", "N -1.18 3.43 -0.01", "B 1.05 -2.04 -0.14", "N 2.36 -2.74 -0.15", "B 2.66 0.34 -0.48", "N 3.74 -0.60 -0.27", "B 1.54 2.14 -0.95", "N 2.87 1.59 -1.13", "B 0.04 4.19 -0.28", "N 1.32 3.54 -0.60", "B 3.66 -2.06 -0.17", "B 5.04 0.06 -0.23", "B 4.00 2.29 -0.68", "B 2.56 4.32 -0.44", "N 3.87 3.69 -0.45", "N -3.82 -0.80 0.37", "B -3.87 -2.24 0.33", "N -2.61 -2.91 0.34", "B -2.50 -0.26 0.35", "B -3.70 2.06 0.31", "N -2.46 1.24 0.32", "B -0.08 -4.23 0.23", "B -1.48 -2.03 0.29", "N -0.17 -2.74 0.19"]}, "run_times": ["relaxation with r²SCAN+rVV10 in our DFT code (2 atoms): 4 s on 8 vCPUs (AMD EPYC).", "starting structures, relaxed by the learned potential PET-MAD-S 1.6 (68 atoms): 52 s on 4 vCPUs (AMD EPYC).", "r²SCAN+rVV10 relaxations in our DFT code, with searches for lower electronic states, 23 runs (68 to 69 atoms): 28 to 289 s each on 16 vCPUs (AMD EPYC, Intel Xeon, Intel Xeon 6975P-C).", "a search for resting places and paths, by the learned potential PET-MAD-S 1.6 (69 atoms): 185 s on 8 vCPUs (AMD EPYC).", "r²SCAN+rVV10 climbing elastic band in our DFT code, with a search for lower electronic states at its top, 2 runs (69 atoms): 837 to 2,162 s each on 16 vCPUs (AMD EPYC).", "single points in our DFT code, with searches for lower electronic states, by r²SCAN+rVV10, rev-vdW-DF2, RPBE, 5 runs (1 to 69 atoms): 40 to 534 s each on 16 vCPUs (AMD EPYC, Intel Xeon).", "HSE06+rVV10 single point in our DFT code, started from r²SCAN+rVV10's, with searches for lower electronic states, 2 runs (69 atoms): 575 to 580 s each on 16 vCPUs (Intel Xeon).", "HSE06+rVV10 single point in our DFT code, started from r²SCAN+rVV10's, with searches for lower electronic states (69 atoms): 21 s on one H100.", "single points in our DFT code, with searches for lower electronic states, by r²SCAN+rVV10 (68 atoms): 245 s on 16 vCPUs (Intel Xeon).", "HSE06+rVV10 single point in our DFT code, started from r²SCAN+rVV10's, with searches for lower electronic states, 2 runs (1 to 68 atoms): 24 to 29 s each on one H200.", "r²SCAN+rVV10 relaxation of the solid metal in our DFT code (2 atoms): 38 s on 8 vCPUs (AMD EPYC)."]}